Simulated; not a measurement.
{"property": "capture of carriers at a defect's level", "host": "α-quartz SiO₂", "formula": "SiO2", "space_group": "P3_221", "defect": "vanadium (V, which isn't a vacancy) on a site of Si", "symbol": "V_Si", "level": "(+1/0)", "series": ["Capture at the levels of V_Si in α-quartz SiO₂", "Capture at the (+1/0) level of V_Si in α-quartz SiO₂, alone and with a neighbouring defect", "Capture at the (+1/0) level of defects on a site of Si in α-quartz SiO₂", "Capture at the (+1/0) level of V on a cation's site, in several hosts"], "method": "Every value is calculated by DFT, and not measured, in our plane-wave PAW DFT code. Each is under its method's name: the screened hybrid HSE06; DD-r²SCAN, which is r²SCAN with a share of 1/ε∞ = 0.417 of unscreened exact exchange; the middle-range hybrid HISS; or plain r²SCAN, whose gap is too narrow. The cell has 144 sites, on r²SCAN's lattice, with one mean-value k-point and smooth cutoffs centred on 510 eV (HSE06 and HISS) and 540 eV (DD-r²SCAN and r²SCAN). Each charge's start came from a search of many sites, shapes and spins in r²SCAN and HSE06. HSE06 relaxed those starts. To find two states that a downhill path joins, one charge's structure is then given the other charge and relaxed. Each method relaxed both states at those spins, and followed each along the line through the minima, with closed shells kept unpolarised. Lower electronic states were searched for at both minima's structures, and not at the other points. The points take a looser SCF tolerance than the default, which moved a test's energy by under 0.2 meV. Where the carrier leaves its orbital on the defect, the difference of the two curves is extended as a straight line. Levels have Kumagai and Oba's correction (Phys. Rev. B 89, 195205), and count from that method's own band edges. The ions beyond the cell are added, as a second vibration that a point charge displaces, to the relaxation energies, Huang–Rhys factors, light, barriers and cross-sections. Cross-sections follow Alkauskas, Yan and Van de Walle (Phys. Rev. B 90, 075202), on each method's anharmonic curves. All take HSE06's electron–phonon coupling with the bands within 26 meV of the edge, uncorrected for the cell's charge, and a point charge's Sommerfeld factor at HSE06's harmonic mean mass. That analysis is by our own code. There is no spin–orbit coupling, dispersion term, vibrational entropy or narrowing of the gap by vibrations.", "lab_check": {"result": "This kind missed most of the marks that were set before it was compared with measurements. Only its levels passed. The figures are HSE06's, mostly for Si, Ge and GaN, and no gate oxide or silicon nitride was checked.", "levels": "Passed in HSE06 and DD-r²SCAN, and missed in the other two. 55 of 57 were found, and missed by 0.13 eV on average (10% of the gap), and by up to 0.67. DD-r²SCAN's missed by 0.13, HISS's by 0.18 and r²SCAN's by 0.28. Differences within a host missed by 0.14 eV, which is 90% of their mean size, though those over 0.2 eV had the right sign in 93% of pairs. The only three in oxides (Ga₂O₃ and ZnO) were all about 0.4 eV too shallow (34 to 71% of their depth). HSE06's gaps of GaN and AlN are 8% too narrow, and the other hybrids' 5 to 16% too wide. Oxides' gaps may be further off.", "relaxation_energies": "Missed. 20 were too large by 0.17 eV on average (53% of the measured mean), as an offset and not a factor, and the other hybrids' were larger still. In GaN about 0.07 eV of that comes from how the measured ones are defined. Changes within a host were good to 28%, and those over 0.1 eV had the right sign in 96% of pairs. Ten phonon energies were 37% too low, largely as they leave out the ions beyond the cell.", "light": "Missed. All 16 energies were too low, by 0.45 eV on average (17%; DD-r²SCAN's missed by 12% and HISS's by 11%) and by up to 1.3 in ZnO, though changes over 0.2 eV within a host all had the right sign. Ten widths in GaN were within 11% on average, but their order was unreliable.", "cross_sections": "Missed badly. 30 of 44 got a value. The 16 that release under three times their relaxation energy were off by a median factor of 10, and by up to 10⁵. The other 14 were off by a median factor of about 6,000, and by up to 10¹⁰ or more, nearly all too low, as were all 7 at attractive centres.", "barriers": "Missed. The cross-sections' own had a value for only 11, which missed by 0.02 eV on average, or as much as their size. Of the 16 classical barriers on the curves, 8 were under 0.1 eV, and the rest were 0.12 to 2.3 eV. So a high barrier or a small cross-section here doesn't show that the real capture is slow."}, "known_error": "A random sample, of 69 levels of 25 defects, was repeated in HSE06 in a cell about twice as large, at one k-point. In gaps over 2 eV the levels moved by 0.3% of the gap on average, the relaxation energies by 1.5% of their mean and the barriers by 5% of theirs. In narrower gaps those were 1.3%, 7% and 27%, the last mostly in a few cases. Cross-sections typically moved under twofold, but at worst by over 10⁵ (in Ge). By the later, fuller set of those repeats, about one in nine distances between the minima, and one in seven Huang–Rhys factors, moved by 10% or more. Searching 26 crossings in all coordinates changed their barriers by about 20% of their mean, and lowered 5 by over 0.1 eV. In a small cell, VASP's HSE06 repeated 172 sums of the two relaxation energies to 0.3% of their mean in the wider gaps, and to 0.5% in the narrower. In one more it ended in another electronic state, and was 55% higher. A barrier that rests on an extended curve is rough. Searching 47 defects again, with three times the random moves, found a state that was over 0.1 eV lower at 5 of their 154 stable charges (3%), all in oxides.", "definitions": "Q is the mass-weighted distance along the straight line from the higher charge's minimum (x = 0) to the lower's (x = 1). A charge's relaxation energy is its energy at the other's structure above its own minimum. Its phonon energy is from the cell's curvature along Q about that minimum, and its Huang–Rhys factor counts the phonons in its relaxation. A barrier on the curves is the least classical energy at which the two states meet, with the carrier at its band's edge. Tunnelling or a crossing off the line can make a real activation energy far lower, and a repulsive centre's field adds to it. Marcus's is (released − λ)²/4λ, for the mean relaxation energy λ, where the two are within twofold. A capture is inverted if it releases more than the final charge's relaxation energy. Light's energies are vertical ones, between the level and that band's edge. They're given where they lie in the gap and both charges keep the carrier on the defect, and don't show that it glows. A width is at half height, for a Gaussian. It takes one vibration along the line for all those in the cell, and so is narrower than they would give wherever soft and stiff ones both take part. A cross-section is for direct capture by many phonons alone, into one final structure, and is the coefficient over √(3kT/m), with the density-of-states mass. It leaves out capture through excited or hydrogen-like states, other vibrations, Auger capture and light, so a real one can be far larger. The carrier is taken to be in its band, though many oxides trap holes by themselves. A host's atom between the sites, with an empty site beside it, has sometimes just swung aside by about 1 Å, with its bonds whole. A small v is a vacancy.", "notes_with_values_in_HSE06_unless_they_name_another_method": ["Some of these results are doubtful; see the notes after them."], "band_gap_eV": {"HSE06": 7.82, "DD-r²SCAN": 10.58, "HISS": 8.97, "r²SCAN": 6.61}, "level_above_valence_band_eV": {"HSE06": 2.89, "DD-r²SCAN": 3.81, "HISS": 3.07, "r²SCAN": 2.5}, "distance_between_the_minima_u½Å": {"HSE06": 1.8, "DD-r²SCAN": 1.89, "HISS": 1.86, "r²SCAN": 1.75}, "longest_move_of_an_atom_Å": {"HSE06": 0.19, "DD-r²SCAN": 0.18, "HISS": 0.18, "r²SCAN": 0.18}, "part_of_each_relaxation_energy_from_ions_beyond_the_cell_eV": 0.33, "states": [{"charge": 1, "net_spin_μB": 0, "structure_in_HSE06": "One V lies on a 4-fold site of Si, with 4 O at 1.68 to 1.69 Å.", "relaxation_energy_eV": {"HSE06": 1.22, "DD-r²SCAN": 1.36, "HISS": 1.32, "r²SCAN": 1.12}, "phonon_energy_meV": {"HSE06": 48, "DD-r²SCAN": 49, "HISS": 49, "r²SCAN": 47}, "Huang_Rhys_factor": {"HSE06": 21.0, "DD-r²SCAN": 23.0, "HISS": 23.0, "r²SCAN": 20.0}}, {"charge": 0, "net_spin_μB": 1, "structure_in_HSE06": "One V lies on a 4-fold site of Si, with 4 O at 1.76 Å.", "relaxation_energy_eV": {"HSE06": 1.27, "DD-r²SCAN": 1.4, "HISS": 1.36, "r²SCAN": 1.17}, "phonon_energy_meV": {"HSE06": 49, "DD-r²SCAN": 50, "HISS": 50, "r²SCAN": 48}, "Huang_Rhys_factor": {"HSE06": 22.0, "DD-r²SCAN": 24.0, "HISS": 23.0, "r²SCAN": 20.0}}], "electron_capture": {"reaction": "V_Si(+1) + e⁻ → V_Si(0)", "centre": "attractive", "energy_released_eV": {"HSE06": 4.94, "DD-r²SCAN": 6.77, "HISS": 5.91, "r²SCAN": 4.11}, "barrier_rests_on_an_extended_curve_in": "HSE06, DD-r²SCAN, HISS and r²SCAN", "barrier_on_the_curves_eV": {"HSE06": "over 2.5", "DD-r²SCAN": "over 2.5", "HISS": "over 2.5"}, "Marcus's_barrier_eV": {"HSE06": "over 2.5", "DD-r²SCAN": "over 2.5", "HISS": "over 2.5", "r²SCAN": 1.92}, "emitted_light_eV": {"HSE06": 3.67, "DD-r²SCAN": 5.37, "HISS": 4.55, "r²SCAN": 2.94}, "its_width_at_0_K_eV": {"HSE06": 0.7, "DD-r²SCAN": 0.73, "HISS": 0.72, "r²SCAN": 0.67}, "absorbed_light_that_frees_the_carrier_eV": {"HSE06": 6.16, "DD-r²SCAN": 8.13, "HISS": 7.23, "r²SCAN": 5.23}, "doubts_on_the_cross_section": "In HSE06 the capture releases over three times its relaxation energy, where one vibration gives far too little, and other routes usually take over. An attractive centre often captures much faster through its hydrogen-like states.", "direct_multiphonon_cross_section_at_300_K_cm²": {"HSE06": "under 1e-24", "DD-r²SCAN": "under 1e-24", "HISS": "under 1e-24", "r²SCAN": "under 1e-24"}, "in_HSE06": {"coupling_eV_per_u½Å": 0.011, "coupling_taken_at": "V_Si(0)", "Sommerfeld_factor_at_300_K": 25.0}}, "hole_capture": {"reaction": "V_Si(0) + h⁺ → V_Si(+1)", "centre": "neutral", "energy_released_eV": {"HSE06": 2.89, "DD-r²SCAN": 3.81, "HISS": 3.07, "r²SCAN": 2.5}, "Marcus's_barrier_eV": {"HSE06": 0.54, "DD-r²SCAN": 1.07, "HISS": 0.56, "r²SCAN": 0.4}, "emitted_light_eV": {"HSE06": 1.66, "DD-r²SCAN": 2.45, "HISS": 1.75, "r²SCAN": 1.38}, "its_width_at_0_K_eV": {"HSE06": 0.67, "DD-r²SCAN": 0.7, "HISS": 0.7, "r²SCAN": 0.65}, "absorbed_light_that_frees_the_carrier_eV": {"HSE06": 4.15, "DD-r²SCAN": 5.21, "HISS": 4.43, "r²SCAN": 3.67}, "doubts_on_the_cross_section": "The coupling along the line is very weak, as it is where symmetry forbids it, so other vibrations, or a band just past the edge, may carry the capture.", "direct_multiphonon_cross_section_at_300_K_cm²": {"HSE06": "under 1e-24", "DD-r²SCAN": "under 1e-24", "HISS": "under 1e-24", "r²SCAN": 1.3e-24}, "in_HSE06": {"coupling_eV_per_u½Å": 0.0, "coupling_taken_at": "V_Si(+1)", "Sommerfeld_factor_at_300_K": 1.0}}, "agreement_between_methods": {"the_level_lies": {"in the gap's lower half": "HSE06, DD-r²SCAN, HISS and r²SCAN"}, "the_lower_barrier_on_the_curves_is": {"the hole's": "HSE06, DD-r²SCAN, HISS and r²SCAN"}, "the_electron's_capture_is": {"inverted": "HSE06, DD-r²SCAN, HISS and r²SCAN"}, "the_hole's_capture_is": {"inverted": "HSE06, DD-r²SCAN, HISS and r²SCAN"}, "range_of_λ_among_the_hybrids_as_percent_of_its_mean": 10}, "atoms_in_HSE06": {"orbital_that_takes_the_carrier": "By Löwdin's projections at x = 0.5 and one k-point, which can make like atoms differ, it has 72% on V1 (mostly d), 7% on O3 (mostly p), 7% on O4 (mostly p), 5% on O2 (mostly p) and 5% on O1 (mostly p), and 0% on the half of the atoms that is furthest from the defect.", "bonds_and_near_distances_that_change_most_Å_from_+1_to_0": ["O1–V1 1.683 → 1.757", "O2–V1 1.683 → 1.757", "O4–V1 1.687 → 1.759", "O3–V1 1.687 → 1.759", "Si1–O4 1.664 → 1.608", "Si2–O3 1.664 → 1.608"], "columns": "atom | place at x = 0, in Å from the defect's middle | move to x = 1, in Å | moments at x = 0 and 1, in μB | Bader charges likewise", "nearest_atoms": ["V1 | 0.00 0.00 0.00 | 0.03 -0.04 0.00 | 0.00 0.89 | 2.44 2.27", "O1 | 1.52 -0.23 -0.69 | 0.15 -0.01 0.10 | 0.00 0.02 | -1.24 -1.39", "O2 | -0.56 -1.43 0.69 | -0.06 -0.14 -0.10 | 0.00 0.02 | -1.24 -1.40", "O3 | 0.08 1.19 1.20 | 0.00 -0.03 0.09 | 0.00 0.03 | -1.25 -1.41", "O4 | -1.07 0.52 -1.20 | 0.02 -0.02 -0.09 | 0.00 0.03 | -1.25 -1.41", "Si1 | -2.57 0.27 -1.87 | 0.04 0.01 0.00 | 0.00 0.01 | 3.34 3.34", "Si2 | 1.05 2.36 1.87 | -0.03 -0.04 0.00 | 0.00 0.01 | 3.34 3.34", "O5 | 3.95 0.56 -1.17 | 0.08 0.01 -0.07 | 0.00 0.00 | -1.67 -1.67"]}, "curves_in_HSE06": {"columns": "x | Q in u½Å | the cell's energy in eV above its own minimum, of V_Si(+1) | of V_Si(0). Brackets mark a point that the curve leaves out, as one charge's electrons are changing their state there or before it, and a dash one that wasn't obtained.", "points": ["-1.71 | -3.08 | 2.596 | –", "-1.25 | -2.25 | 1.398 | –", "-0.82 | -1.47 | 0.599 | –", "-0.40 | -0.71 | 0.140 | (1.796)", "0.00 | 0.00 | 0.000 | 0.934", "0.25 | 0.45 | 0.056 | 0.526", "0.50 | 0.90 | 0.224 | 0.234", "0.75 | 1.35 | 0.503 | 0.059", "1.00 | 1.80 | 0.891 | 0.000", "1.39 | 2.50 | 1.699 | 0.139", "1.80 | 3.25 | 2.840 | 0.598", "2.23 | 4.02 | 4.291 | 1.396", "2.69 | 4.84 | 6.105 | 2.594"]}, "host_crystal": {"primitive_cell_Å": ["4.9192 0.0000 0.0000", "-2.4596 4.2602 0.0000", "0.0000 0.0000 5.4160"], "supercell_matrix": [[-2, 1, 0], [-2, -3, 0], [2, 1, 2]], "nearest_image_Å": 13, "means_over_directions_in_r²SCAN": {"optical_permittivity": 2.4, "static_permittivity": 4.5, "mean_longitudinal_optical_phonon_meV": 124}, "masses_of_one_band_and_valley_in_HSE06": {"electron": {"density_of_states": 0.49, "harmonic_mean": 0.49}, "hole": {"density_of_states": 4.2, "harmonic_mean": 3.0}}}, "notes_on_the_results": {"notes_with_values_in_HSE06_unless_they_name_another_method": ["A level that involves a strongly relaxed state can depend on the cell. "]}, "run_times": ["HSE06 relaxation and search for lower electronic states in our DFT code, 3 runs (144 atoms): 17 to 24 s each on one H100.", "HSE06 in our DFT code: both charges' relaxations, the points of both curves, and the searches for lower electronic states (144 atoms): 146 s on one H100.", "HSE06 relaxation of the perfect supercell, and band edges in the primitive cell, in our DFT code (144 atoms): 15 s on one H200.", "HSE06 electron–phonon couplings with the band edges in our DFT code (144 atoms): 132 s on one H100.", "DD-r²SCAN in our DFT code: both charges' relaxations, the points of both curves, and the searches for lower electronic states (144 atoms): 212 s on one H100.", "DD-r²SCAN relaxation of the perfect supercell, and band edges in the primitive cell, in our DFT code (144 atoms): 14 s on one H200.", "HISS in our DFT code: both charges' relaxations, the points of both curves, and the searches for lower electronic states (144 atoms): 209 s on one H100.", "HISS relaxation of the perfect supercell, and band edges in the primitive cell, in our DFT code (144 atoms): 24 s on one H200.", "r²SCAN in our DFT code: both charges' relaxations, the points of both curves, and the searches for lower electronic states (144 atoms): 558 s on 32 vCPUs (Intel Xeon).", "r²SCAN relaxation of the perfect supercell, and band edges in the primitive cell, in our DFT code (144 atoms): 10 s on 32 vCPUs (AMD EPYC)."]}